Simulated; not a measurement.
{"formula": "SrRh2Ge", "space_group": "Cmcm", "property": "electric field gradients and quadrupole couplings", "method": {"name": "r²SCAN", "program": "dft", "known_error": "In our tests on 74 crystals, 83 quadrupole couplings of various elements lay typically 10% from the measured ones, and within 25% four times in five, though small ones can be far off."}, "notes": ["The gradients are for atoms at rest. Vzz is the tensor's principal value of largest size. A coupling is the size of eQVzz/h, for the isotope's tabulated quadrupole moment Q (Stone, IAEA, INDC(NDS)-0833, 2021). A site's number counts its element's sites in the structure's order."], "caution": "Some of these results are doubtful; see the notes after them.", "values": {"sites": {"Sr": {"Vzz_1e21_V_per_m2": -2.66, "asymmetry": 0.07, "isotope": "87Sr", "quadrupole_coupling_size_MHz": 19.6, "highest_NQR_line_MHz": 3.27}, "Rh1": {"Vzz_1e21_V_per_m2": -4.95, "asymmetry": 0.82}, "Rh2": {"Vzz_1e21_V_per_m2": 2.42, "asymmetry": 0.14}, "Ge": {"Vzz_1e21_V_per_m2": -4.39, "asymmetry": 0.47, "Vzz_axis": "along b (towards a neighbouring Rh)", "isotope": "73Ge", "quadrupole_coupling_size_MHz": 20.8, "highest_NQR_line_MHz": 3.41}}}, "structure": {"cell": {"a": 4.348, "b": 17.339, "c": 4.204}, "sites": [["Sr", "4c", 0, 0.0966, 0.25], ["Rh", "4c", 0, 0.46, 0.25], ["Rh", "4c", 0, 0.751, 0.25], ["Ge", "4c", 0, 0.3212, 0.25]], "relaxed_in": "r²SCAN", "starting_structure": "a guess, made by putting other elements into another crystal's structure, and relaxing or resizing it with learned potentials"}, "ground_state": {"method": "r²SCAN", "program": "dft", "energy_above_hull_meV_per_atom": 0, "magnetic_order": "none"}, "notes_on_the_results": {"notes": ["By Löwdin's projections, Ge's p orbital along the axis of Vzz holds 0.95 electrons, and the two across it 0.92 each on average. These counts move charge from anions to cations, so they compare only between sites with like neighbours, and to about 0.03 electron. In our tests an imbalance of under 0.2 electron followed the gradient poorly.", "At Sr, Rh1 and Rh2, a coarser mesh of k-points may change the gradient by up to a quarter, or by 0.04 × 10²¹ V/m² where it is small.", "Where the asymmetry is near 1, Vzz's sign and axis say little."]}, "run_times": {"this_property": ["r²SCAN single point with electric field gradients, 2 runs (8 atoms): 14 s (1,200 k-points) and 20 s (2,560 k-points) on 16 vCPUs (AMD EPYC).", "r²SCAN single point (8 atoms, 512 k-points): 33 s on 4 vCPUs (AMD EPYC).", "Together these used 11 vCPU-minutes."]}}